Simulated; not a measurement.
{"formula": "K8Rh3O8", "space_group": "C2/m", "property": "Bader charges", "method": {"name": "r²SCAN, with Bader's analysis of the density", "program": "our DFT code", "known_error": "In our tests on over 100 crystals, our DFT code's and VASP's mean charges of an element differed by 0.01 e in the median, and by about 0.3 e at most, in perchlorates, where our DFT code's match a calculation with all the electrons."}, "notes": ["Sites are numbered by element in the order of the structure's list, and are given only where an element's atoms differ by 0.05 e or more.", "A Bader charge is not an oxidation state: in a salt it's usually smaller, and in an alloy it also counts how the atoms share the space.", "Our own script averages the atoms' charges, and gives any maximum of the density on a bond between two like atoms of a non-metal or metalloid to those atoms.", "Electrons between the atoms, as in an electride, count as an atom's unless the density has a maximum there.", "The remaining notes are on the crystal's structure and ground state.", "Without a U, r²SCAN can turn an insulating oxide or halide with moments into a metal.", "r²SCAN can give a metal moments that are too large, or that the real one lacks, and can choose the wrong order."], "caution": "The crystal's structure or ground state is in some doubt; see the notes after the results.", "structure": {"cell": {"a": 19.46, "b": 5.436, "c": 7.775, "beta": 106.3}, "sites": [["K", "4i", 0.1008, 0, 0.4619], ["K", "4i", 0.1643, 0, 0.9557], ["K", "4i", 0.3053, 0, 0.7183], ["K", "4i", 0.4775, 0, 0.2518], ["Rh", "2a", 0, 0, 0], ["Rh", "4i", 0.311, 0, 0.2972], ["O", "4i", 0.0243, 0, 0.7873], ["O", "4i", 0.2229, 0, 0.3312], ["O", "4i", 0.3233, 0, 0.0746], ["O", "4i", 0.3917, 0, 0.4889]], "relaxed_in": "r²SCAN", "starting_structure": "a calculated one from the Alexandria database"}, "values": {"mean_charges_e": {"K": 0.82, "Rh": 0.67, "O": -1.08}, "charges_of_unlike_sites_e": {"Rh1": 0.17, "Rh2": 0.92, "O1": -1.13, "O2": -1.04, "O3": -1.05, "O4": -1.09}, "mean_basin_volumes_Å3": {"K": 20.9, "Rh": 28.0, "O": 17.9}}, "ground_state": {"method": "r²SCAN", "program": "our DFT code", "energy_above_hull_meV_per_atom": 60, "magnetic_order": "ferromagnetic", "kind_of_order_is_decided_in_this_method": false}, "notes_on_the_results": {"notes": ["The remaining notes are on the crystal's structure and ground state.", "The magnetic order is undecided, since the lowest states are too close to rank with confidence.", "The ground state leaves out spin–orbit coupling, which is strong on Rh, and can change or remove the moments, and with them the order and any gap."]}, "run_times": {"this_property": ["Our DFT code, r²SCAN single point with Bader charges (19 atoms, 240 k-points, spin-polarised): 78 s on 16 vCPUs (Intel Xeon)."]}}